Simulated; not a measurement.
{"formula": "Mn3SbTe3", "space_group": "P6_3/m", "property": "lattice thermal conductivity", "of": {"temperature_K": 300}, "method": {"name": "the phonons' Boltzmann equation with three-phonon, four-phonon and isotope scattering but none by electrons or spins, and wave-like tunnelling between branches, on forces from r²SCAN+rVV10", "program": "The DFT code, phono3py 4.13 and FourPhonon 1.3, with our own scripts for the force constants", "known_error": "In our test on six metals, against the lattice's part in published calculations that have the electrons' scattering, three came within 15% and three were about 2 to 4 times too high, and four carbides and nitrides that we checked for their high values were 4 to 9 times too high."}, "notes": ["The crystal is taken as perfectly ordered, and any mixing of its elements on one kind of site, as in a solid solution, would usually lower the conductivity, and greatly if their masses differ widely.", "The conductivity is a mean over directions, for the perfect lattice as it is at 0 K, whether or not that survives to this temperature.", "The force constants were fitted to the forces in 86 randomly displaced supercells, without the long-range forces of Born charges, which need a gap.", "The forces are those of the antiferromagnetic state that was calculated, at 0 K. Heat that the spins carry is left out, and so is their scattering of phonons. That scattering would lower the lattice's part, above all where the spins are disordered.", "The strongest bonds set the cubic forces' share, which says little of a loosely held atom.", "The carriers' medians are weighted by the heat that each mode carries, and that of the free path needn't be the product of the other two. These medians follow whichever modes still carry the heat, so more scattering can raise them.", "The carriers' speed along a direction is only its part that way, and the figures that name no direction are of the mean.", "Branches are counted from the lowest at each wavevector.", "The phonons' mesh has 735 wavevectors, and a listed mode's share of the heat is that of all its equivalent wavevectors together. The modes nearest Γ also stand for the longer waves that the mesh misses, so their shares, and those of the lowest frequencies, depend on the mesh.", "Tunnelling between branches is in the conductivity, and is left out of the shares of the heat and of the medians.", "The heat capacity and the diffusivity too are the vibrations' alone.", "The supercells' electrons are smeared by 0.2 eV, which weakens any anomaly that comes from the Fermi surface.", "Wavevectors q are in the reciprocal axes of the conventional cell.", "The values leave out spin–orbit coupling.", "The remaining notes are on the crystal's structure and ground state.", "r²SCAN+rVV10 can give a metal moments that are too large, or that the real one lacks, and can choose the wrong order.", "r²SCAN's large moments on Mn made several metals' volumes over 5% too large in our tests."], "caution": "Some of these results are doubtful; see the notes after them.", "values": {"conductivity_W_per_m_K": 1.2, "conductivity_by_axis_W_per_m_K": {"a": 0.86, "b": 0.86, "c": 1.9}, "isotopically_pure_conductivity_W_per_m_K": 1.2, "conductivity_in_100_nm_grains_W_per_m_K": 0.94, "conductivity_by_axis_within_one_100_nm_grain_W_per_m_K": {"a": 0.65, "b": 0.65, "c": 1.5}, "frequency_below_which_heat_is_carried_in_100_nm_grains_cm-1": {"50%": 38, "90%": 72}, "percent_of_heat_by_the_lowest_three_branches_in_100_nm_grains": 56, "lattice_thermal_diffusivity_mm2_per_s": 0.8, "isochoric_heat_capacity_MJ_per_m3_K": 1.49, "heat_carriers": {"median_free_path_nm": 17, "median_speed_km_per_s": 1.4, "median_lifetime_ps": 12, "percent_of_heat_capacity_that_carries_half_the_heat": 1.3}, "heat_carriers_along_the_best_direction": {"median_speed_km_per_s": 1.1, "median_lifetime_ps": 9.0, "percent_of_heat_capacity_that_carries_half_the_heat": 1.6}, "heat_carriers_along_the_worst_direction": {"median_speed_km_per_s": 1.1, "median_lifetime_ps": 16, "percent_of_heat_capacity_that_carries_half_the_heat": 0.34}, "frequency_below_which_heat_is_carried_cm-1": {"50%": 32, "90%": 67}, "percent_of_heat_by_frequency_cm-1": {"0 to 10": 2, "10 to 20": 24, "20 to 30": 20, "30 to 40": 15, "40 to 50": 11, "50 to 60": 10, "60 to 70": 8, "70 to 80": 4, "over 80": 5}, "percent_of_heat_by_branch": {"1": 17, "2": 22, "3": 26, "4": 8, "5": 6, "6": 4, "7 to 42": 17}, "modes_that_carry_the_most_heat": [{"branch": 3, "at": "q = (1/7, 0, 0)", "equivalent_wavevectors": 6, "frequency_cm-1": 15, "speed_km_per_s": 2.7, "lifetime_ps": 54, "percent_of_heat": 5.8}, {"branch": 2, "at": "q = (1/7, 0, 1/15)", "equivalent_wavevectors": 12, "frequency_cm-1": 14, "speed_km_per_s": 1.7, "lifetime_ps": 61, "percent_of_heat": 4.8}, {"branch": 3, "at": "q = (1/7, 0, 1/15)", "equivalent_wavevectors": 12, "frequency_cm-1": 23, "speed_km_per_s": 3.0, "lifetime_ps": 19, "percent_of_heat": 4.3}, {"branch": 3, "at": "q = (0, 0, 1/15)", "equivalent_wavevectors": 2, "frequency_cm-1": 18, "speed_km_per_s": 3.2, "lifetime_ps": 59, "percent_of_heat": 3.3}, {"branch": 1, "at": "q = (1/7, 0, 0)", "equivalent_wavevectors": 6, "frequency_cm-1": 8, "speed_km_per_s": 1.5, "lifetime_ps": 64, "percent_of_heat": 2.0}, {"branch": 2, "at": "q = (1/7, 1/7, 1/15)", "equivalent_wavevectors": 12, "frequency_cm-1": 19, "speed_km_per_s": 1.7, "lifetime_ps": 30, "percent_of_heat": 1.8}, {"branch": 3, "at": "q = (1/7, 0, 2/15)", "equivalent_wavevectors": 12, "frequency_cm-1": 38, "speed_km_per_s": 2.8, "lifetime_ps": 10, "percent_of_heat": 1.7}, {"branch": 3, "at": "q = (1/7, 1/7, 1/15)", "equivalent_wavevectors": 12, "frequency_cm-1": 30, "speed_km_per_s": 2.5, "lifetime_ps": 13, "percent_of_heat": 1.7}], "heat_capacity_weighted_anharmonic_linewidth_percent_of_frequency": 3.3, "cubic_forces_at_classical_thermal_displacements_percent_of_harmonic": 26, "four_phonon_percent_of_heat_carrying_phonons_scattering": 7, "tunnelling_percent_of_conductivity": 9}, "structure": {"cell": {"a": 10.388, "c": 4.027}, "sites": [["Mn", "6h", 0.4829, 0.1198, 0.25], ["Sb", "2c", "1/3", "2/3", 0.25], ["Te", "6h", 0.3512, 0.2946, 0.25]], "relaxed_in": "r²SCAN+rVV10", "starting_structure": "a calculated one, made by putting other elements into a structure from the Materials Project or the Crystallography Open Database and relaxing it with the learned potential PET-OMat"}, "ground_state": {"method": "r²SCAN+rVV10", "program": "dft", "energy_above_hull_meV_per_atom": 127, "magnetic_order": "antiferromagnetic"}, "notes_on_the_results": {"notes": ["In r²SCAN+rVV10 the crystal has no gap, or one of under 0.1 eV. Heat that electrons carry, which is most of a good metal's, is left out, and so is their scattering of phonons. In our test, InAs, InSb and black phosphorus, whose calculated gaps are under 0.1 eV, came within 13% of their measured conductivities. Cu, TiC and θ-TaN came within 15% of the lattice's part in published calculations that have that scattering, but W was 4 times as high. Al was about 2 to 3.5 times as high as published even without it. TiN, HfN, TaC and NbC, which were checked for their high values, were 4 to 9 times as high as published lattice parts.", "The conductivity would be 8% higher without four-phonon scattering, and 1% lower in the relaxation-time approximation.", "Our own correction for the longest sound waves, which phono3py's mesh samples poorly, gives 10% of the conductivity.", "The grains' walls are taken to scatter every phonon. The conductivity in grains includes 0.11 W/(m K) of tunnelling, which was calculated again with the walls' scattering added to the modes' widths. The values by axis within one grain include tunnelling.", "Tunnelling isn't calculated again for the mean values without four-phonon scattering and with one isotope of each element, but is held at 0.11 W/(m K).", "By the fitted force constants, the lowest optical mode at Γ is 45 cm⁻¹, moving the atoms mostly perpendicular to c, with 77% of its kinetic energy on Te and 23% on Mn; and the lowest mode of the waves that double the cell, at M, is 21 cm⁻¹, moving the atoms mostly perpendicular to c, with 60% of its kinetic energy on Te, 24% on Mn and 16% on Sb. Under 40 cm⁻¹ the fit can be off by tens of cm⁻¹, and can hide a weak instability. A mode can be low because its atoms are heavy, so these shares needn't show which atom is held most loosely.", "In its harmonic spectrum, by frozen waves, a mode at Γ or on the zone's boundary is too soft, beside the calculation's noise, to be sure of its frequency or that it's real.", "The remaining notes are on the crystal's structure and ground state.", "Against the structure on which the magnetic orders were first compared, the lowest one's relaxation strains the crystal by up to 1.7% and shifts atoms by up to 0.12 Å."]}, "run_times": {"this_property": ["Drawing of randomly displaced supercells: 1 s on 4 vCPUs (AMD EPYC).", "r²SCAN+rVV10 single point, 90 runs (spin-polarised): from 46 s (42 atoms, 24 k-points) to 3.7 min (70 atoms, 32 k-points) on 16 vCPUs, summing to 2.9 h.", "phono3py and FourPhonon, phonon Boltzmann transport with three-phonon scattering and randomly sampled four-phonon processes, after a fit of force constants to given forces (14 atoms, 735 three-phonon q-points): 6.1 min on 16 vCPUs (AMD EPYC).", "Together these used 47 vCPU-hours."]}}